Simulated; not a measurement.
{"formula": "BaMg2In2", "space_group": "P4/mmm", "property": "plasma frequency and Fermi velocity", "method": {"name": "r²SCAN", "program": "The DFT code and BoltzTraP2 26.3.1", "known_error": "In our tests on 28 metals, its plasma frequencies missed the measured ones by 13% in the median and were mostly too high, most of all in the magnets Fe and FeSn, at 1.7 and 2.6 times the measured."}, "notes": ["BoltzTraP2 interpolated the bands from 144 irreducible k-points. The sums over the Fermi surface are at 300 K, without spin–orbit coupling. The plasma frequency is Drude's, unscreened. All electrons are taken to have one mean free path λ, which isn't calculated. Correlations that make electrons heavier are left out."], "caution": "The crystal's structure or ground state is in some doubt; see the notes after the results.", "values": {"plasma_frequency_eV": 4.61, "rms_fermi_velocity_1e5_m_per_s": 7.35, "resistivity_times_mean_free_path_1e-16_ohm_m2": 17.6, "lowest_plasma_frequency_eV": 4.38, "highest_plasma_frequency_eV": 5.04, "resistivity_times_mean_free_path_along_best_axis_1e-16_ohm_m2": 17.0, "resistivity_times_mean_free_path_along_worst_axis_1e-16_ohm_m2": 17.9}, "structure": {"cell": {"a": 4.836, "c": 6.474}, "sites": [["Ba", "1a", 0, 0, 0], ["Mg", "2e", 0, 0.5, 0.5], ["In", "2h", 0.5, 0.5, 0.2307]], "relaxed_in": "r²SCAN", "starting_structure": "a calculated one from the Alexandria database"}, "ground_state": {"method": "r²SCAN", "program": "dft", "energy_above_hull_meV_per_atom": 51, "magnetic_order": "none"}, "notes_on_the_results": {"notes": ["The plasma frequency is 4.38 eV in the ab plane and 5.04 along c, with a root mean square of 4.61. On their own k-mesh, these sums have 0.46 states per eV and atom at the Fermi level.", "The resistivity times λ is 17.9 × 10⁻¹⁶ Ω m² in the ab plane and 17.0 along c, with a harmonic mean of 17.6.", "The remaining notes are on the crystal's structure and ground state.", "The crystal lies 51 meV per atom above another structure of this formula, one from the Materials Project in space group I4/mmm."]}, "run_times": {"this_property": ["r²SCAN single point with band energies, 2 runs (5 atoms, 294 k-points): 9 s (bands at 144 k-points) and 30 s (bands at 60 k-points) on 4 vCPUs.", "r²SCAN single point with band energies (5 atoms, 294 k-points, bands at 320 k-points): 7 s on 16 vCPUs (AMD EPYC).", "BoltzTraP2, band interpolation and Boltzmann transport, 2 runs (5 atoms, 5 bands): 5 s (144 irreducible k-points) and 6 s (60 irreducible k-points) on 4 vCPUs (AMD EPYC).", "Together these used 5.2 vCPU-minutes."]}}